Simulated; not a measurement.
{"material": "YNi₃ on 4H-SiC(000-1)", "family": "contacts to silicon carbide", "design": {"semiconductor": "4H-SiC", "face": "(000-1)", "contact": "YNi3"}, "name": "YNi₃ on 4H-SiC(000-1)", "semiconductor": "4H-SiC", "semiconductor_face": "(000-1)", "contact": "YNi3", "contact_structure": "relaxed from COD 2310248", "contact_space_group": "R-3m", "spin": "none, so any magnetic order is left out", "terminating_element": null, "segregated_element": null, "method": "Periodic cells of alternating semiconductor and contact, each with two interfaces and its own orientation of the contact, which takes the strain. The learned potential PET-MAD chose each cell's endings and arrangement. Our DFT code then relaxed all but the semiconductor's middle in r²SCAN (PAW, 480 eV). A barrier joins r²SCAN's Fermi level to the bulk's HSE06 band edges through the electrostatic potential in that middle, with spin–orbit coupling in the valence edge. It is the named face's, and the interface energy is the mean of that face's and the opposite one's. The interface energy is against the bulk semiconductor and the strained contact, whose strain energy is the learned potential's, at the chemical potentials given, which are in the middle of any range that is left free, and against the pure element for any added atoms. That with no reservoir has each cell at the potentials that favour it least, of those that the two crystals allow. A relaxation has settled once its forces are under 0.12 eV/Å and the next step promises under 0.03 eV, or once they are under 0.35 eV/Å and two steps have gained under 0.03 eV.", "check_against_measurements": {"summary": "This method failed its comparison with measurements on such contacts. Against 8 published barriers of cleanly laid or reacted contacts on bare 6H-SiC, it was 0.39 eV off (root mean square), and 0.18 eV too high on average. Seven more, on oxygen-covered 3C-SiC, were 0.71 eV too low. Over all 15, the difference between two contacts was 0.51 eV off, which is worse than the 0.41 eV of predicting none, and had the right sign in only 12 of 23 pairs that differ by 0.2 eV or more. Most compounds, and interface energies, are unchecked. The calculated gaps are 0.11 to 0.14 eV under the measured ones in Hara's thesis (Kyoto University). So these values are this method's, and aren't known to be a real contact's.", "properties": {}}, "notes": ["with one cell, the barrier is that of the arrangement found, and another search could give a different one", "on this polar face the barrier is rough, as the potential's slope in the semiconductor's middle is followed in a straight line to the face", "every interface is clean and at 0 K; the search lets the outer 3 to 4 Å of each crystal mix, which for a reactive metal can take up most or all of the contact, as that may be only 11 Å thick", "the search is short and can miss the lowest arrangement, and the barriers have no image lowering or band bending", "the k-mesh is shifted to leave out the zone's centre, so states at a band's very edge aren't sampled; a negative barrier means that the Fermi level lies in the band, and its size is rough", "VASP supplied the band edges' small steps from the k-mesh to the true extrema, and the spin–orbit shift", "the search could add or remove outer atoms, so the element that meets the contact needn't be the one that usually ends this face"], "electron_barrier_eV": 1.1, "hole_barrier_eV": 2.04, "hse06_band_gap_eV": 3.14, "interface_energy_J_per_m2": 1.06, "interface_energy_with_no_reservoir_J_per_m2": 1.62, "values_are": "means over the cells", "cells_without_a_result": 0, "barrier_standard_error_eV": 0.27, "barrier_standard_error_is": "from the 0.27 eV by which such a contact's cells usually scatter", "chemical_potentials_against_the_elements_eV": {"Si": -0.36, "C": -0.36, "Y": -0.72, "Ni": -0.24}, "cells": [{"contact_face": "(0001)", "contact_strains_percent": [-4.7, -4.7], "area_angstrom2": 57.4, "formula": "C56Ni59Si64Y18", "electron_barrier_eV": 1.1, "hole_barrier_eV": 2.04, "interface_energy_J_per_m2": 1.06, "rough_electron_barrier_at_the_opposite_face_eV": 1.12, "k_mesh": [4, 4, 1], "largest_force_eV_per_angstrom": 0.055, "relaxation_settled": true, "thickest_mixed_layer_angstrom": 0.8, "contact_atoms": 77, "contact_atoms_over_3.6_angstrom_from_the_semiconductors": 51, "structure_from_the_learned_potential": {"lattice_angstrom": [[6.152, 5.327, 0.0], [-7.689, 2.664, 0.0], [-2.869, -1.45, 40.2]], "species": ["Y", "Y", "Y", "Ni", "Ni", "Ni", "Y", "Y", "Y", "Ni", "Si", "Ni", "Ni", "Ni", "Ni", "Si", "Si", "Si", "Si", "Si", "Si", "Si", "C", "C", "C", "C", "C", "C", "C", "Si", "Si", "Si", "Si", "Si", "Si", "Si", "C", "C", "C", "C", "C", "C", "C", "Si", "Si", "Si", "Si", "Si", "Si", "Si", "C", "C", "C", "C", "C", "C", "C", "Si", "Si", "Si", "Si", "Si", "Si", "Si", "C", "C", "C", "C", "C", "C", "C", "Si", "Si", "Si", "Si", "Si", "Si", "Si", "C", "C", "C", "C", "C", "C", "C", "Si", "Si", "Si", "Si", "Si", "Si", "Si", "C", "C", "C", "C", "C", "C", "C", "Si", "Si", "Si", "Si", "Si", "Si", "Si", "C", "C", "C", "C", "C", "C", "C", "Si", "Si", "Si", "Si", "Si", "Si", "Si", "C", "C", "C", "C", "C", "C", "C", "Si", "Si", "Si", "Si", "Si", "Si", "Si", "Ni", "Ni", "Ni", "Ni", "Ni", "Ni", "Ni", "Ni", "Ni", "Ni", "Ni", "Ni", "Ni", "Ni", "Ni", "Y", "Y", "Y", "Ni", "Ni", "Ni", "Ni", "Ni", "Ni", "Ni", "Ni", "Ni", "Y", "Y", "Y", "Ni", "Ni", "Ni", "Y", "Y", "Y", "Ni", "Ni", "Ni", "Ni", "Ni", "Ni", "Ni", "Ni", "Ni", "Ni", "Ni", "Ni", "Y", "Y", "Y", "Ni", "Ni", "Ni", "Ni", "Ni", "Ni", "Ni", "Ni", "Ni", "Ni", "Ni", "Ni"], "cartesian_positions_angstrom": [[-1.306, 5.022, -15.344], [3.608, 5.915, -15.188], [-6.03, 3.872, -14.945], [-0.748, 2.517, -14.691], [-3.852, 5.873, -14.485], [0.934, 6.694, -14.45], [1.339, 4.115, -13.643], [-3.325, 3.284, -13.059], [-1.611, 6.586, -12.71], [3.639, 5.356, -12.651], [-0.69, 1.493, -12.722], [-0.905, 3.786, -12.328], [3.198, 3.029, -12.03], [1.346, 6.428, -11.988], [-6.202, 3.598, -11.92], [-0.033, 5.262, -10.477], [3.1, 5.344, -10.472], [1.545, 2.666, -10.388], [-3.046, 5.274, -10.401], [-1.502, 2.667, -10.374], [-4.651, 2.687, -10.35], [-0.004, 0.1, -10.299], [-1.536, 6.244, -9.839], [1.523, 6.193, -9.82], [3.095, 3.562, -9.803], [-3.073, 3.519, -9.763], [0.024, 3.54, -9.727], [-1.559, 0.913, -9.716], [-6.144, 3.582, -9.674], [1.53, 6.21, -7.904], [3.085, 3.55, -7.892], [-1.535, 6.224, -7.897], [-3.076, 3.544, -7.861], [0.009, 3.551, -7.849], [-1.549, 0.895, -7.842], [-6.152, 3.564, -7.816], [-1.537, 4.448, -7.269], [1.55, 4.444, -7.265], [4.618, 4.437, -7.264], [0.0, 7.098, -7.263], [-4.604, 4.449, -7.246], [-3.094, 1.773, -7.251], [-0.007, 1.78, -7.226], [-0.003, 1.78, -5.337], [1.544, 4.444, -5.357], [-4.609, 4.446, -5.347], [4.615, 4.438, -5.356], [-3.084, 1.777, -5.35], [-1.537, 4.445, -5.358], [-0.0, 7.099, -5.354], [-6.149, 3.551, -4.726], [3.077, 3.555, -4.724], [-3.073, 3.554, -4.725], [-1.539, 6.217, -4.726], [-1.543, 0.888, -4.724], [0.002, 3.558, -4.726], [1.535, 6.216, -4.723], [-6.152, 3.552, -2.832], [3.076, 3.552, -2.832], [-3.076, 3.552, -2.832], [-1.538, 6.215, -2.832], [-1.538, 0.888, -2.832], [0.0, 3.552, -2.832], [1.538, 6.215, -2.832], [-4.614, 2.664, -2.209], [-3.076, 5.327, -2.209], [-1.538, 2.664, -2.209], [0.0, 5.327, -2.209], [0.0, 0.0, -2.209], [1.538, 2.664, -2.209], [3.076, 5.327, -2.209], [-4.614, 2.664, -0.315], [-3.076, 5.327, -0.315], [-1.538, 2.664, -0.315], [0.0, 5.327, -0.315], [0.0, 0.0, -0.315], [1.538, 2.664, -0.315], [3.076, 5.327, -0.315], [-6.152, 3.552, 0.315], [3.076, 3.552, 0.315], [-3.076, 3.552, 0.315], [-1.538, 6.215, 0.315], [-1.538, 0.888, 0.315], [0.0, 3.552, 0.315], [1.538, 6.215, 0.315], [-6.152, 3.552, 2.203], [3.076, 3.552, 2.203], [-3.076, 3.552, 2.203], [-1.538, 6.215, 2.203], [-1.538, 0.888, 2.203], [0.0, 3.552, 2.203], [1.538, 6.215, 2.203], [0.0, 1.776, 2.826], [1.538, 4.44, 2.826], [-4.614, 4.44, 2.826], [4.614, 4.44, 2.826], [-3.076, 1.776, 2.826], [-1.538, 4.44, 2.826], [0.0, 7.103, 2.826], [-0.004, 1.771, 4.703], [1.556, 4.442, 4.729], [-4.626, 4.454, 4.729], [4.608, 4.422, 4.729], [-3.078, 1.78, 4.703], [-1.532, 4.438, 4.703], [0.0, 7.103, 4.72], [-6.166, 3.553, 5.36], [3.076, 3.551, 5.443], [-3.083, 3.564, 5.324], [-1.533, 6.201, 5.36], [-1.546, 0.875, 5.325], [0.014, 3.55, 5.324], [1.547, 6.226, 5.36], [-3.088, 3.577, 7.185], [0.029, 3.546, 7.185], [-1.557, 0.862, 7.185], [-6.19, 3.555, 7.243], [-1.524, 6.177, 7.244], [1.562, 6.243, 7.244], [3.076, 3.549, 7.404], [-1.538, 2.661, 7.701], [-1.579, 7.952, 7.84], [-4.626, 2.715, 7.841], [0.052, 5.308, 7.84], [1.481, 2.634, 7.955], [-3.023, 5.29, 7.955], [3.08, 5.388, 7.955], [-1.54, 2.664, 9.499], [5.894, 5.154, 9.695], [-4.637, 2.973, 9.695], [0.281, 5.192, 9.696], [1.193, 2.483, 9.896], [-2.746, 5.118, 9.896], [3.093, 5.716, 9.896], [-1.063, 6.235, 11.055], [-6.373, 3.129, 11.056], [1.284, 6.616, 11.057], [-0.539, 3.706, 11.094], [-1.138, 1.275, 11.094], [-2.942, 3.006, 11.096], [1.863, 4.237, 11.109], [4.277, 4.257, 11.109], [-4.602, 4.819, 11.11], [0.481, 4.687, 13.123], [-4.297, 3.403, 13.126], [5.358, 5.233, 13.122], [0.001, 7.104, 13.157], [3.076, 3.55, 13.151], [-1.539, 2.664, 13.156], [0.971, 1.964, 13.248], [-2.183, 5.189, 13.25], [2.752, 6.168, 13.252], [-2.839, 3.088, 15.181], [-1.267, 7.541, 15.23], [1.793, 4.022, 15.176], [-0.52, 3.578, 15.178], [-5.14, 2.654, 15.234], [4.124, 4.427, 15.176], [-1.256, 1.326, 15.179], [0.255, 5.788, 15.233], [-4.38, 4.87, 15.176], [-2.057, 5.324, 16.639], [1.022, 1.783, 16.639], [2.573, 6.208, 16.644], [-1.535, 2.664, 17.326], [-0.003, 7.102, 17.378], [3.076, 3.548, 17.331], [5.131, 5.326, 18.097], [0.51, 4.441, 18.086], [-4.104, 3.548, 18.073], [-0.258, 2.222, 19.507], [1.276, 6.662, 19.501], [-3.33, 5.766, 19.498], [-1.792, 3.996, 19.5], [-6.413, 3.109, 19.508], [2.821, 4.881, 19.492], [-2.558, 1.782, 19.492], [-1.029, 6.214, 19.511], [2.047, 2.66, 19.502], [-2.029, 5.321, 21.533], [1.002, 1.755, 21.533], [2.576, 6.235, 21.476], [5.116, 5.325, 21.605], [0.529, 4.442, 21.548], [-4.101, 3.548, 21.5], [-1.513, 2.686, 21.537], [-0.043, 7.115, 21.528], [3.089, 3.534, 21.508], [-3.322, 5.754, 23.533], [-0.275, 2.195, 23.632], [1.275, 6.679, 23.452], [-1.015, 6.204, 23.611], [2.037, 2.651, 23.496], [-2.536, 1.78, 23.515], [-1.748, 3.994, 23.599], [-6.493, 3.078, 23.614], [2.852, 4.896, 23.464]]}, "structure_relaxed_in_r2scan": {"lattice_angstrom": [[6.152, 5.327, 0.0], [-7.689, 2.664, 0.0], [-2.8, -1.425, 40.244]], "species": ["Y", "Y", "Y", "Ni", "Ni", "Ni", "Y", "Y", "Y", "Ni", "Si", "Ni", "Ni", "Ni", "Ni", "Si", "Si", "Si", "Si", "Si", "Si", "Si", "C", "C", "C", "C", "C", "C", "C", "Si", "Si", "Si", "Si", "Si", "Si", "Si", "C", "C", "C", "C", "C", "C", "C", "Si", "Si", "Si", "Si", "Si", "Si", "Si", "C", "C", "C", "C", "C", "C", "C", "Si", "Si", "Si", "Si", "Si", "Si", "Si", "C", "C", "C", "C", "C", "C", "C", "Si", "Si", "Si", "Si", "Si", "Si", "Si", "C", "C", "C", "C", "C", "C", "C", "Si", "Si", "Si", "Si", "Si", "Si", "Si", "C", "C", "C", "C", "C", "C", "C", "Si", "Si", "Si", "Si", "Si", "Si", "Si", "C", "C", "C", "C", "C", "C", "C", "Si", "Si", "Si", "Si", "Si", "Si", "Si", "C", "C", "C", "C", "C", "C", "C", "Si", "Si", "Si", "Si", "Si", "Si", "Si", "Ni", "Ni", "Ni", "Ni", "Ni", "Ni", "Ni", "Ni", "Ni", "Ni", "Ni", "Ni", "Ni", "Ni", "Ni", "Y", "Y", "Y", "Ni", "Ni", "Ni", "Ni", "Ni", "Ni", "Ni", "Ni", "Ni", "Y", "Y", "Y", "Ni", "Ni", "Ni", "Y", "Y", "Y", "Ni", "Ni", "Ni", "Ni", "Ni", "Ni", "Ni", "Ni", "Ni", "Ni", "Ni", "Ni", "Y", "Y", "Y", "Ni", "Ni", "Ni", "Ni", "Ni", "Ni", "Ni", "Ni", "Ni", "Ni", "Ni", "Ni"], "cartesian_positions_angstrom": [[-1.362, 4.978, -15.354], [3.513, 5.905, -15.174], [-6.083, 3.867, -14.988], [-0.797, 2.478, -14.726], [-3.905, 5.881, -14.486], [0.858, 6.667, -14.476], [1.274, 4.077, -13.582], [-3.424, 3.3, -13.094], [-1.597, 6.578, -12.712], [3.655, 5.338, -12.639], [-0.733, 1.517, -12.733], [-1.038, 3.762, -12.42], [3.176, 3.057, -11.986], [1.344, 6.436, -11.976], [-6.265, 3.62, -11.893], [-0.024, 5.259, -10.493], [3.112, 5.342, -10.47], [1.544, 2.676, -10.366], [-3.024, 5.252, -10.419], [-1.494, 2.686, -10.41], [-4.626, 2.688, -10.35], [0.009, 0.078, -10.278], [-1.526, 6.232, -9.828], [1.539, 6.19, -9.816], [3.11, 3.559, -9.802], [-3.058, 3.518, -9.736], [0.032, 3.546, -9.715], [-1.539, 0.919, -9.726], [-6.131, 3.577, -9.677], [1.538, 6.209, -7.907], [3.091, 3.55, -7.896], [-1.534, 6.22, -7.902], [-3.069, 3.539, -7.859], [0.018, 3.553, -7.853], [-1.542, 0.898, -7.854], [-6.145, 3.564, -7.817], [-1.53, 4.446, -7.259], [1.558, 4.443, -7.257], [4.622, 4.439, -7.262], [0.005, 7.097, -7.261], [-4.599, 4.448, -7.241], [-3.086, 1.769, -7.242], [-0.0, 1.78, -7.222], [0.0, 1.779, -5.34], [1.548, 4.444, -5.357], [-4.606, 4.446, -5.348], [4.618, 4.438, -5.36], [-3.08, 1.774, -5.35], [-1.533, 4.445, -5.357], [0.004, 7.098, -5.358], [-6.147, 3.55, -4.723], [3.081, 3.554, -4.72], [-3.071, 3.553, -4.723], [-1.535, 6.217, -4.724], [-1.539, 0.886, -4.721], [0.005, 3.557, -4.722], [1.538, 6.215, -4.72], [-6.152, 3.552, -2.832], [3.076, 3.552, -2.832], [-3.076, 3.552, -2.832], [-1.538, 6.215, -2.832], [-1.538, 0.888, -2.832], [0.0, 3.552, -2.832], [1.538, 6.215, -2.832], [-4.614, 2.664, -2.209], [-3.076, 5.327, -2.209], [-1.538, 2.664, -2.209], [0.0, 5.327, -2.209], [0.0, 0.0, -2.209], [1.538, 2.664, -2.209], [3.076, 5.327, -2.209], [-4.614, 2.664, -0.315], [-3.076, 5.327, -0.315], [-1.538, 2.664, -0.315], [0.0, 5.327, -0.315], [0.0, 0.0, -0.315], [1.538, 2.664, -0.315], [3.076, 5.327, -0.315], [-6.152, 3.552, 0.315], [3.076, 3.552, 0.315], [-3.076, 3.552, 0.315], [-1.538, 6.215, 0.315], [-1.538, 0.888, 0.315], [0.0, 3.552, 0.315], [1.538, 6.215, 0.315], [-6.152, 3.552, 2.203], [3.076, 3.552, 2.203], [-3.076, 3.552, 2.203], [-1.538, 6.215, 2.203], [-1.538, 0.888, 2.203], [0.0, 3.552, 2.203], [1.538, 6.215, 2.203], [0.0, 1.776, 2.826], [1.538, 4.44, 2.826], [-4.614, 4.44, 2.826], [4.614, 4.44, 2.826], [-3.076, 1.776, 2.826], [-1.538, 4.44, 2.826], [0.0, 7.103, 2.826], [-0.003, 1.772, 4.707], [1.554, 4.443, 4.732], [-4.624, 4.452, 4.732], [4.609, 4.423, 4.732], [-3.078, 1.78, 4.707], [-1.534, 4.439, 4.707], [0.0, 7.103, 4.723], [-6.166, 3.553, 5.354], [3.076, 3.552, 5.436], [-3.082, 3.563, 5.321], [-1.532, 6.202, 5.356], [-1.545, 0.877, 5.321], [0.012, 3.551, 5.32], [1.546, 6.227, 5.354], [-3.086, 3.575, 7.189], [0.026, 3.547, 7.187], [-1.554, 0.864, 7.188], [-6.187, 3.555, 7.243], [-1.525, 6.18, 7.245], [1.56, 6.242, 7.243], [3.077, 3.549, 7.405], [-1.538, 2.66, 7.701], [-1.577, 7.954, 7.834], [-4.625, 2.713, 7.832], [0.051, 5.309, 7.833], [1.48, 2.633, 7.944], [-3.02, 5.288, 7.95], [3.079, 5.39, 7.946], [-1.535, 2.66, 9.505], [5.905, 5.175, 9.687], [-4.628, 2.956, 9.686], [0.263, 5.191, 9.686], [1.201, 2.492, 9.879], [-2.748, 5.112, 9.89], [3.091, 5.7, 9.884], [-1.064, 6.244, 11.039], [-6.364, 3.14, 11.033], [1.285, 6.609, 11.04], [-0.52, 3.696, 11.092], [-1.169, 1.255, 11.096], [-2.945, 3.035, 11.093], [1.865, 4.229, 11.102], [4.278, 4.254, 11.095], [-4.601, 4.83, 11.097], [0.476, 4.683, 13.126], [-4.29, 3.403, 13.133], [5.348, 5.249, 13.132], [-0.008, 7.114, 13.174], [3.083, 3.553, 13.177], [-1.54, 2.654, 13.169], [0.975, 1.979, 13.213], [-2.185, 5.188, 13.219], [2.747, 6.168, 13.223], [-2.84, 3.092, 15.172], [-1.267, 7.536, 15.229], [1.791, 4.024, 15.174], [-0.519, 3.581, 15.17], [-5.144, 2.661, 15.23], [4.127, 4.431, 15.173], [-1.251, 1.323, 15.163], [0.258, 5.795, 15.214], [-4.378, 4.868, 15.158], [-2.059, 5.321, 16.628], [1.018, 1.792, 16.625], [2.578, 6.208, 16.632], [-1.537, 2.662, 17.34], [-0.003, 7.098, 17.385], [3.078, 3.547, 17.342], [5.134, 5.325, 18.112], [0.509, 4.446, 18.103], [-4.109, 3.548, 18.083], [-0.258, 2.221, 19.519], [1.28, 6.66, 19.506], [-3.327, 5.764, 19.505], [-1.793, 3.994, 19.527], [-6.412, 3.108, 19.533], [2.822, 4.876, 19.517], [-2.56, 1.779, 19.498], [-1.029, 6.213, 19.525], [2.042, 2.659, 19.505], [-2.035, 5.334, 21.555], [1.005, 1.765, 21.552], [2.569, 6.235, 21.492], [5.114, 5.329, 21.626], [0.522, 4.442, 21.579], [-4.099, 3.542, 21.517], [-1.508, 2.683, 21.562], [-0.046, 7.11, 21.545], [3.088, 3.513, 21.526], [-3.325, 5.754, 23.573], [-0.28, 2.189, 23.69], [1.274, 6.683, 23.479], [-1.014, 6.2, 23.646], [2.028, 2.658, 23.54], [-2.529, 1.772, 23.528], [-1.746, 3.99, 23.609], [-6.494, 3.084, 23.619], [2.839, 4.889, 23.481]]}}], "notes_on_the_results": {"notes": ["the search could add or remove atoms at the chemical potentials given, as if from a reservoir, and the interface energy includes what that gained; had the two crystals been their only source, with pure elements left over, the same cells would give 1.62 J/m², or less if those elements reacted in turn"]}, "run_times": ["structure search with the learned potential PET-MAD, 2 runs (197 to 256 atoms): 1,408 to 1,908 s each on 16 vCPUs (AMD EPYC).", "r²SCAN relaxation in our DFT code (197 atoms): 249 s on 16 vCPUs (AMD EPYC).", "r²SCAN single point in our DFT code (197 atoms): 2,791 s on 16 vCPUs (AMD EPYC)."]}